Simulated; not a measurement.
{"formula": "Cu2CdGeTe2S2", "space_group": "C2", "property": "Raman spectrum", "method": {"name": "harmonic modes at Γ, from force constants, Born charges and Raman tensors by perturbation theory in r²SCAN, with Placzek's formula for a powder's areas at 532 nm and 300 K, off resonance", "program": "The DFT code, with our own scripts for the modes, their symmetries and their areas", "known_error": "In our tests on 40 insulators, half of 110 measured Raman lines were met within 1.4%, and nine in ten within 7%."}, "notes": ["Strongest means of largest area. Widths aren't calculated, and a narrow line may stand taller.", "Only a few kinds of bond are examined in naming a mode's motion, so it may also stretch others.", "Copper's filled 3d levels lie too high in r²SCAN, which often makes the gap far too narrow, so the electrons' response may be several times too large.", "Stability away from Γ wasn't calculated.", "The values leave out spin–orbit coupling.", "The remaining notes are on the crystal's structure and ground state.", "r²SCAN puts Cu's and Ag's filled d levels too high, so such a compound's gap is typically 0.6 to 1.1 eV too narrow, and can close."], "caution": "Some of these results are doubtful; see the notes after them.", "values": {"lines_allowed_by_symmetry": 21, "strongest_line_cm-1": null, "strongest_line_percent_of_area": null, "strongest_line_efficiency_1e-9_per_cm_per_sr": null, "total_efficiency_1e-9_per_cm_per_sr": null, "lines": [{"frequency_cm-1": 53, "symmetry": "B", "area_percent_of_strongest": null, "kinetic_energy_and_motion": "Cd 34%, Te 31%, Cu 28%"}, {"frequency_cm-1": 53, "symmetry": "A", "area_percent_of_strongest": null, "kinetic_energy_and_motion": "Cd 34%, Te 34%, Cu 27%"}, {"frequency_cm-1": 73, "symmetry": "A", "area_percent_of_strongest": null, "kinetic_energy_and_motion": "Cu 76%"}, {"frequency_cm-1": 73, "symmetry": "B", "area_percent_of_strongest": null, "kinetic_energy_and_motion": "Cd 61%, Te 18%"}, {"frequency_cm-1": 91, "symmetry": "B", "area_percent_of_strongest": null, "kinetic_energy_and_motion": "Cu 39%, Ge 27%, Te 17%"}, {"frequency_cm-1": 93, "symmetry": "A", "area_percent_of_strongest": null, "kinetic_energy_and_motion": "Cu 52%, Te 27%"}, {"frequency_cm-1": 121, "symmetry": "B", "area_percent_of_strongest": null, "kinetic_energy_and_motion": "Cu 81%"}, {"frequency_cm-1": 135, "symmetry": "A", "area_percent_of_strongest": null, "kinetic_energy_and_motion": "Cu 40%, Cd 31%, Te 24%"}, {"frequency_cm-1": 143, "symmetry": "B", "area_percent_of_strongest": null, "kinetic_energy_and_motion": "Te 37%, Cd 36%, Cu 24%"}, {"frequency_cm-1": 144, "symmetry": "A", "area_percent_of_strongest": null, "kinetic_energy_and_motion": "Te 63%, Cu 29%"}, {"frequency_cm-1": 151, "symmetry": "B", "area_percent_of_strongest": null, "kinetic_energy_and_motion": "Te 57%, Cu 38%"}, {"frequency_cm-1": 152, "symmetry": "A", "area_percent_of_strongest": null, "kinetic_energy_and_motion": "Te 59%, Cu 36%"}, {"frequency_cm-1": 173, "symmetry": "B", "area_percent_of_strongest": null, "kinetic_energy_and_motion": "Cu 36%, Ge 28%, Te 19%"}, {"frequency_cm-1": 187, "symmetry": "A", "area_percent_of_strongest": null, "kinetic_energy_and_motion": "Ge 46%, Te 39%"}, {"frequency_cm-1": 229, "symmetry": "B", "area_percent_of_strongest": null, "kinetic_energy_and_motion": "Ge 66%, Te 27%"}, {"frequency_cm-1": 253, "symmetry": "B", "area_percent_of_strongest": null, "kinetic_energy_and_motion": "S 90%; stretches Cu–S"}, {"frequency_cm-1": 265, "symmetry": "A", "area_percent_of_strongest": null, "kinetic_energy_and_motion": "S 93%"}, {"frequency_cm-1": 268, "symmetry": "B", "area_percent_of_strongest": null, "kinetic_energy_and_motion": "S 80%"}, {"frequency_cm-1": 274, "symmetry": "A", "area_percent_of_strongest": null, "kinetic_energy_and_motion": "S 84%, Cu 15%; stretches Cu–S"}, {"frequency_cm-1": 312, "symmetry": "A", "area_percent_of_strongest": null, "kinetic_energy_and_motion": "S 80%, Ge 19%; stretches Ge–S"}, {"frequency_cm-1": 333, "symmetry": "B", "area_percent_of_strongest": null, "kinetic_energy_and_motion": "S 73%, Ge 27%; stretches Ge–S"}], "optical_modes_by_where_symmetry_allows_them": {"Raman and infrared": "10A + 11B"}, "mean_electronic_permittivity": 11.31}, "structure": {"cell": {"a": 12.505, "b": 5.831, "c": 5.839, "beta": 116.08}, "sites": [["Cu", "4c", 0.2502, 0, 0.3031], ["Cd", "2a", 0, 0.479, 0], ["Ge", "2b", 0, 0.0397, 0.5], ["Te", "4c", 0.142, 0.7794, 0.8721], ["S", "4c", 0.1306, 0.2427, 0.3984]], "relaxed_in": "r²SCAN", "starting_structure": "a calculated one from the Open Quantum Materials Database"}, "ground_state": {"method": "r²SCAN", "program": "dft", "energy_above_hull_meV_per_atom": 41, "magnetic_order": "none"}, "notes_on_the_results": {"notes": ["In r²SCAN the least direct gap is only 0.41 eV, under our limit of 0.7 eV, below which a response of third order depends strongly on the gap, and may not be converged. So the lines' areas are unsettled, and nothing that rests on them counts as a value.", "By the unsettled areas, the line of largest area, at 187 cm⁻¹ and of symmetry A, has an efficiency of 64933 × 10⁻⁹ per cm and steradian, and 36% of the area of all the transverse lines. Together, they have 179164 × 10⁻⁹ per cm and steradian.", "In the vibration at 187 cm⁻¹, with the largest move of an atom taken as 0.1 Å, the first-order changes of length include +0.01 to +0.03 Å for Cu–S (2.29 to 2.30 Å long), +0.04 Å for Cd–S (2.58 Å long) and −0.11 Å for Ge–Te (2.61 Å long).", "With a least direct gap of only 0.41 eV in r²SCAN, the Raman strengths are rough, and in our test a gap of 1.2 eV gave ZnO the wrong strongest line. They grow fast as a gap narrows, so any error in the gap shows in them, and a laser of 2.33 eV that is near the real gap, or above it, gives other strengths, by resonance.", "Polar modes are given at their transverse frequencies, with only the Raman area that is scattered within about 15 cm⁻¹ of those. Their longitudinal and oblique waves scatter at other frequencies, up to 345 cm⁻¹, and are left out of the lines, the total and the shares."]}, "run_times": {"this_property": ["r²SCAN DFPT Γ-point phonons, permittivity and Born charges with their ground state (8 atoms, 200 k-points, further k-points of its own for the field's response): 2.8 min on 16 vCPUs (AMD EPYC).", "r²SCAN DFPT Raman tensors and χ⁽²⁾ with their ground state (8 atoms, 4×4×4 k-mesh, 7×7×7 k-mesh for the density and further k-points of its own for the field's response): 18 min on 16 vCPUs (AMD EPYC).", "Together these used 5.6 vCPU-hours."]}}